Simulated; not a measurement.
{"formula": "ScIrAl", "space_group": "Pnma", "property": "relaxed structure and formation energy", "method": {"name": "r²SCAN", "program": "our DFT code", "known_error": "On alloys and other crystals with few anions or none in our tests, it missed measured formation enthalpies by 0.05 eV per atom and volumes by 1.5% on average. Its competing phases and elements may have used any of our builds. Put on one zero, their energies agreed within 0.13 meV per atom in nine of ten, but about one magnetic run in fifty ended in another state."}, "notes": ["A learned potential took the relaxation's first steps, and DFT finished it. No distortion of lower symmetry was looked for, except any that an order of spins or orbitals brings, so the crystal may be unstable against one.", "The values with spin–orbit coupling rest on a further run, with no atom moved. All the others leave it out. In our tests on six compounds, our DFT code and VASP differed by 0.01 eV per atom on average in the coupling's effect on the formation energy.", "The hull is built from a list of measured and predicted phases of these elements, in the same method. Most of those were relaxed by a learned potential and then loosely by DFT, which in a few left the potential's cell as it was.", "In our tests the cohesive energies of 22 transition metals missed by 0.4 eV per atom on average, and a compound carries its elements' errors in proportion.", "The states at the Fermi level are averaged over about 0.1 eV.", "The formation energy is relative to hcp Sc (ferromagnetic in r²SCAN, unlike the real metal; the moments lower that metal by about 40 meV per Sc atom), fcc Ir and fcc Al."], "values": {"formation_energy_eV_per_atom": -0.996, "energy_above_hull_meV_per_atom": 63, "cohesive_energy_eV_per_atom": 5.91, "band_gap_eV": 0.0, "states_at_fermi_level_per_eV_per_atom": 0.64, "unenhanced_sommerfeld_coefficient_mJ_per_K2_per_mol_of_atoms": 1.5, "density_g_per_cm3": 8.53, "volume_Å3_per_atom": 17.14, "magnetic_order": "none", "formation_energy_with_spin_orbit_eV_per_atom": -0.986, "band_gap_with_spin_orbit_eV": 0.0, "states_at_fermi_level_with_spin_orbit_per_eV_per_atom": 0.67, "dimensions_of_bonding": 3, "is_polar": false, "nearest_neighbours_Å": {"Ir–Al": 2.49, "Sc–Ir": 2.77}, "neighbours": {"Sc": "6 Ir at 2.77 to 3.31 Å, 6 Al at 2.94 to 3.22 Å and 4 Sc (2 at 3.45 and 2 at 3.47 Å)", "Ir": "4 Al at 2.49 Å, 6 Sc at 2.77 to 3.31 Å and 2 Ir at 3.23 Å", "Al": "4 Ir at 2.49 Å and 6 Sc at 2.94 to 3.22 Å"}, "shortest_distances_of_other_pairs_Å": {"Al–Al": 3.8}, "lowest_mixture_of_other_formulas": [{"formula": "Sc6Ir5Al7", "space_group": "P6_3/mcm", "share_of_atoms": 0.75, "formation_energy_eV_per_atom": -1.045, "structure_is_from": "OQMD"}, {"formula": "ScIr2Al", "space_group": "Fm-3m", "share_of_atoms": 0.167, "formation_energy_eV_per_atom": -1.095, "structure_is_from": "the Materials Project"}, {"formula": "ScIr", "space_group": "Pm-3m", "share_of_atoms": 0.083, "formation_energy_eV_per_atom": -1.122, "structure_is_from": "the Materials Project"}], "energy_above_that_mixture_meV_per_atom": 63}, "structure": {"cell": {"a": 6.702, "b": 4.363, "c": 7.032}, "sites": [["Sc", "4c", 0.0118, 0.25, 0.1915], ["Ir", "4c", 0.3321, 0.25, 0.9434], ["Al", "4c", 0.1993, 0.25, 0.6127]], "relaxed_in": "r²SCAN", "before_relaxation": {"source": "a calculated one from the Open Quantum Materials Database", "space_group": "Pnma", "cell": {"a": 6.523, "b": 4.375, "c": 7.277}, "sites": [["Sc", "4c", 0.0016, 0.25, 0.1924], ["Ir", "4c", 0.3167, 0.25, 0.9405], ["Al", "4c", 0.1996, 0.25, 0.6101]]}}, "notes_on_the_results": {"notes": ["Another structure of this formula, one from OQMD in space group Pnma too but with its atoms arranged differently, lies 42 meV per atom below the crystal. That structure has a formation energy of −1.038 eV per atom and 17.0 Å³ per atom, and is listed with 12 atoms in its primitive cell. On its own mesh of k-points, that structure's gap is zero in r²SCAN.", "No lower state came from starting with parallel or opposed spins."]}, "run_times": {"relaxation_and_ground_state": ["The learned potential PET-MAD, first guess at the structure, which DFT may not use (12 atoms): 12 s on 4 vCPUs (AMD EPYC).", "Our DFT code, r²SCAN single point, 10 runs (12 atoms): from 11 s (160 k-points, light settings) to 26 s (400 k-points) on 4 vCPUs (AMD EPYC), summing to 3.0 min.", "Our DFT code, r²SCAN single point, 3 runs (spin-polarised, light settings): from 5 s (12 atoms, 160 k-points) to 13 s (24 atoms, 100 k-points) on 16 vCPUs (AMD EPYC), summing to 29 s.", "Our DFT code, r²SCAN relaxation (12 atoms, 180 k-points, 6 steps): 10 s on 16 vCPUs (AMD EPYC).", "Our DFT code, r²SCAN single point with band energies (12 atoms, 224 k-points, bands at 206 k-points): 12 s on 16 vCPUs (AMD EPYC).", "Our DFT code, r²SCAN single point with density of states (12 atoms, 108 k-points, 864-point k-mesh for the density of states): 8 s on 16 vCPUs (AMD EPYC).", "Our DFT code, r²SCAN+SOC single point with density of states (12 atoms, 108 k-points, 864-point k-mesh for the density of states): 22 s on 16 vCPUs (AMD EPYC).", "Together these used 34 vCPU-minutes."]}}